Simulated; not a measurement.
{"formula": "Sr2Co(BO3)2", "space_group": "C2/m", "property": "surface energy and band edges", "of": {"face": "(2 0 -1)", "termination": "O, with B at 1.12 Å beneath it as cut"}, "method": {"name": "r²SCAN+U (U = 2.3 eV on Co) on a slab, with HSE06 for the band edges that are marked so", "program": "dft", "known_error": "Magnets with a gap are untested, and on ten faces of other crystals ionisation energies were on average 0.8 eV too low in r²SCAN and 0.4 eV off in HSE06, and up to 1.7 and 1.1 too low. No slab in those tests had a U."}, "notes": ["The slab was started in the crystal's magnetic order, and no other was tried at the face.", "The band edges are the crystal's own, and leave out the face's states in the gap.", "The moments are sizes, for each element's outermost atoms, however deep those lie. Each is within a sphere whose radius is about 0.4 of its atom's shortest bond, so a change in that bond at the face changes the value by that alone.", "The cut isn't flat, but goes round some atoms.", "The cut breaks 27.6 Sr–O (2.65 to 2.72 Å) and 6.9 Co–O (2.18 Å) bonds per nm², for the two new faces together.", "The slab is bare and stoichiometric. A learned potential (PET-OMat) chose its cut and starting positions, from which r²SCAN+U relaxed it, with its middle held. A reconstruction may have been missed.", "The remaining notes are on the crystal's structure and ground state.", "In our tests on oxides, the gap in r²SCAN with a U missed measured ones by 0.5 eV on average, and was about as often too wide as too narrow.", "r²SCAN+U can choose the wrong magnetic order, or give one to a crystal that really has none."], "caution": "Some of these results are doubtful; see the notes after them.", "values": {"surface_energy_J_per_m2": 1.02, "ionisation_energy_eV": 6.54, "electron_affinity_eV": 3.0, "ionisation_energy_hse06_eV": 7.09, "electron_affinity_hse06_eV": 2.42, "gap_at_face_eV": 2.8, "filled_surface_states_above_valence_top_eV": 0.74, "tensile_surface_stress_averaged_over_directions_N_per_m": -0.5, "outer_atoms_move_out_from_slab_middle_A": {"O": -0.51}, "moment_within_spheres_of_topmost_atoms_μB": {"Co": 2.55}, "their_moment_within_spheres_in_the_crystal_μB": {"Co": 2.63}}, "structure": {"cell": {"a": 9.06, "b": 5.142, "c": 6.119, "beta": 118.11}, "sites": [["Sr", "4i", 0.2077, 0, 0.6862], ["Co", "2a", 0, 0, 0], ["B", "4i", 0.4407, 0, 0.2377], ["O", "4i", 0.2721, 0, 0.1599], ["O", "8j", 0.0285, 0.269, 0.2752]], "relaxed_in": "r²SCAN+U (U = 2.3 eV on Co)", "starting_structure": "a calculated one from the Open Quantum Materials Database", "slab": {"atoms": 110, "thickness_A": 21.7, "surface_cell": {"a": 6.2, "b": 9.55, "gamma": 101.7}}}, "ground_state": {"method": "r²SCAN+U", "program": "dft", "energy_above_hull_meV_per_atom": 0, "magnetic_order": "antiferromagnetic"}, "notes_on_the_results": {"notes": ["In HSE06 the crystal and the slab may have their open shells in different states, so its band edges are less sure.", "In the slab's middle, the orbitals that have a U started from the crystal's own filling. Near its faces they went on from a thinner slab's, which had started from that too. The free atoms were slightly shaken. Some or all of the outer Co ions ended in another filling than the crystal's. The outer ions' other fillings weren't searched, and one may lie lower.", "Another cut of this face gives 1.04 J/m²."]}, "run_times": {"this_property": ["The learned potential PET-OMat, first guess at the structure, which DFT may not use (22 atoms): 12 s on 4 vCPUs (AMD EPYC).", "The learned potential PET-OMat, screening and relaxations of candidate slabs, 4 runs: from 96 s (at most 96 atoms, 1 face) to 9.1 min (at most 96 atoms, 10 faces) on 16 vCPUs (AMD EPYC), summing to 19 min.", "r²SCAN+U relaxation in a fixed cell, 11 runs (spin-polarised): from 48 s (22 atoms, 72 k-points, 5 steps) to 15 min (110 atoms, 6 k-points, cell with vacuum, 8 steps) on 16 vCPUs (AMD EPYC), summing to 42 min.", "r²SCAN+U single point, 15 runs (spin-polarised): from 10 s (22 atoms, 60 k-points) to 3.5 min (110 atoms, 12 k-points, cell with vacuum) on 16 vCPUs (AMD EPYC), summing to 19 min.", "r²SCAN+U single point with band energies, 5 runs (spin-polarised): from 9 s (22 atoms, 36 k-points, bands at 1 k-point) to 6.6 min (110 atoms, 12 k-points, bands at 17 k-points, cell with vacuum) on 16 vCPUs (AMD EPYC), summing to 23 min.", "r²SCAN+U single point with band energies (22 atoms, 24 k-points, bands at 1 k-point, spin-polarised): 16 s on 4 vCPUs (AMD EPYC).", "HSE06 single point with band energies (22 atoms, 24 k-points, bands at 2 k-points, spin-polarised): 64 s on 16 vCPUs (AMD EPYC).", "HSE06 single point, 2 runs (spin-polarised, cell with vacuum): 44 min (44 atoms, 6 k-points) and 4.2 h (66 atoms, 4 k-points) on 16 vCPUs (AMD EPYC).", "HSE06 single point (88 atoms, 4 k-points, spin-polarised, cell with vacuum): 3.1 h on 32 vCPUs (AMD EPYC).", "HSE06 single point, unfinished (66 atoms, 4 k-points, spin-polarised, cell with vacuum): 5.0 h on 16 vCPUs (AMD EPYC).", "Together these used 286 vCPU-hours.", "These runs were for 4 cuts of its faces together."]}}